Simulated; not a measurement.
{"reaction": "SnH2(AsH3) → SnH2 + AsH3", "what": "Loss of AsH3 from (arsine)dihydridotin as a neutral molecule, in the gas", "ligands": {"AsH3": "arsine"}, "about": "Each species is calculated as one uncharged molecule in vacuum, in its lowest form found, whatever its form in a real solid, liquid or vapour. Molecules are chosen to fill series, and some have never been made.", "series": ["Loss of AsH3 from MH2(AsH3) as a neutral molecule, in the gas", "Loss of L from SnH2L as a neutral molecule, in the gas"], "method": {"program": "The DFT code, in Gaussian basis sets, with all electrons and scalar relativity (X2C).", "structures": "Shapes, conformers and spins were searched with the learned potential OrbMol-v2. The lowest few of each spin were then relaxed in PBE0-D3(BJ), which also gave the harmonic vibrations. That used x2c-TZVPPall on C and H, and the energies' basis on other atoms.", "energies": "Single points on those structures, each with a search for lower electronic states, in x2c-TZVPPall (quadruple zeta from K on) with added diffuse functions, and with no counterpoise correction. Open shells are unrestricted, and so is a singlet where that lowers it. Each species has the spin that is lowest in ωB97M-V, which is the main method. ωB97M(2) is a double hybrid.", "CCSD(T)": "On restricted Hartree–Fock orbitals, in x2c-TZVPPall, plus MP2's change on going to x2c-QZVPPall with added diffuse functions. Hf to Hg instead have cc-pwCVTZ-PP and cc-pwCVQZ-PP, with core potentials. The valence is correlated, with any shells just under it, and the rest is frozen. It isn't extrapolated to a complete basis.", "thermal_terms": "An ideal gas at 1 bar, of rigid rotors with PBE0-D3(BJ)'s unscaled harmonic vibrations. The entropy of modes under about 100 cm⁻¹ is damped by Grimme's formula. Only one conformer counts, so entropies and free energies of floppy molecules are rough. All the methods share these terms, and the spin–orbit shift.", "charges_and_bond_orders": "Intrinsic charges and spin populations come from the DFT code's own form of intrinsic atomic orbitals, and bond orders are Wiberg–Mayer indices in similar orbitals.", "spin_orbit_coupling": "Its shift is that of self-consistent two-component PBE0, in a triple-zeta basis with spin–orbit core potentials on heavy atoms. A light degenerate radical has its first-order lowering instead, and a free F, Cl or Br atom has its hydride's shift plus that lowering (an atom's from the DFT code's built-in PBE atom)."}, "check_against_measurements": "This reaction counts as unchecked, as the check had too few cases like it. On 25 measured binding enthalpies of neutral ligands (mostly CO on transition metals, and amines and ethers on group 13), ωB97M-V is off by a mean of 13 kJ/mol (12%), and misses the marks that were set beforehand.", "check_of_the_search": "Of 139 random reactions that were searched again, with 2.5 times the effort and other random starts, 0 of 263 species and 2 of 32 saddles came out over 4 kJ/mol lower. The largest fall in a barrier was 41 kJ/mol (13%). The reaction enthalpies moved by a mean of 0.1 kJ/mol (0.04%). That leaves out 1 whose repeat hadn't ended.", "products_less_reactants": {"enthalpy_at_298_K_kJ_per_mol": {"ωB97M-V": 48.2, "PBE0-D3(BJ)": 60.7, "r²SCAN-D4": 60.0, "ωB97M(2)": 52.9, "CCSD(T)": 47.8}, "agreement": "The 5 values agree on its sign. They span 13 kJ/mol, or 27% of ωB97M-V's.", "its_parts_kJ_per_mol": {"ωB97M-V electronic energy": 57.2, "spin–orbit shift": -0.9, "PBE0-D3(BJ) zero-point energy": -10.6, "heating to 298 K": 2.4}, "PBE0-D3(BJ)_entropy_at_298_K_J_per_mol_K": 122, "ωB97M-V_Gibbs_energy_at_1_bar_kJ_per_mol": {"298 K": 12, "500 K": -13, "700 K": -37}, "D3(BJ)_dispersion's_part_of_PBE0's_value_kJ_per_mol": 7.0}, "the_broken_bond_in_PBE0-D3(BJ)": {"ligand": "AsH3", "distances_Å": {"Sn–As": 2.784}, "bond_order": 0.61, "relaxed_force_constant_N_per_m": 55, "ligand's_intrinsic_charge_e": 0.28, "ligand's_Bader_charge_e": 0.12, "electronic_energy_to_part_the_unrelaxed_fragments_kJ_per_mol": 74, "their_relaxation_afterwards_kJ_per_mol": {"the rest": 0, "the ligand": -4}}, "ceilings_on_the_rate": {"method": "A rough ceiling, as no path was searched: the equilibrium constant, times the rate at which the two products would rejoin if every collision of hard spheres 5 Å across did so, and at most kT/h. A barrier to rejoining, a change of spin or the need to line up makes the real rate lower, perhaps by powers of ten. It's the forward rate alone, in the high-pressure limit, so a small molecule at a reactor's pressure can be far slower, and a surface far faster. The rates aren't checked against measurements, and an error of 10 kJ/mol changes one 8-fold at 300 °C. The methods share their entropies, whose error can be tenfold too, and isn't in the spread.", "200 °C": {"log10_of_the_rate_per_s": {"ωB97M-V": 10.8, "PBE0-D3(BJ)": 9.4, "r²SCAN-D4": 9.5, "ωB97M(2)": 10.3, "CCSD(T)": 10.9}, "spread_across_methods_in_powers_of_ten": 1.4, "in_ωB97M-V": {"set_by": "the products' parting", "ΔH_kJ_per_mol": 46, "log10_of_the_prefactor_of_exp(−ΔH/RT)_per_s": 15.9}}, "300 °C": {"log10_of_the_rate_per_s": {"ωB97M-V": 11.7, "PBE0-D3(BJ)": 10.5, "r²SCAN-D4": 10.6, "ωB97M(2)": 11.3, "CCSD(T)": 11.7}, "spread_across_methods_in_powers_of_ten": 1.2, "in_ωB97M-V": {"set_by": "the products' parting", "ΔH_kJ_per_mol": 45, "log10_of_the_prefactor_of_exp(−ΔH/RT)_per_s": 15.8}}, "400 °C": {"log10_of_the_rate_per_s": {"ωB97M-V": 12.3, "PBE0-D3(BJ)": 11.3, "r²SCAN-D4": 11.4, "ωB97M(2)": 11.9, "CCSD(T)": 12.3}, "spread_across_methods_in_powers_of_ten": 1.0, "in_ωB97M-V": {"set_by": "the products' parting", "ΔH_kJ_per_mol": 43, "log10_of_the_prefactor_of_exp(−ΔH/RT)_per_s": 15.6}}}, "species": [{"species": "SnH2(AsH3)", "name": "(arsine)dihydridotin", "formula": "H5AsSn", "spin": "singlet", "starts_relaxed": {"by the learned potential": 40, "by DFT, until clearly higher": 5}, "in_PBE0-D3(BJ)": {"bonds_to_the_centre": [{"ligand": "H", "count": 2, "distances_Å": {"Sn–H": 1.779}, "bond_order": 0.94, "relaxed_force_constant_N_per_m": 165, "ligand's_intrinsic_charge_e": -0.17}, {"ligand": "AsH3", "count": 1, "distances_Å": {"Sn–As": 2.784}, "bond_order": 0.61, "relaxed_force_constant_N_per_m": 55, "ligand's_intrinsic_charge_e": 0.28}], "angles_degrees": {"As–Sn–H": [81], "H–Sn–H": [91]}, "centre's_charge_e": {"intrinsic": 0.06, "Bader": 0.72}, "dipole_moment_D": 3.01, "highest_filled_level_eV": -6.07, "orbital_gap_eV": 4.61, "zero_point_energy_kJ_per_mol": 93.3, "entropy_at_298_K_J_per_mol_K": 330, "strongest_harmonic_infrared_bands_[cm⁻¹,km/mol]": [[518, 124], [903, 160], [1693, 725], [2249, 128], [2270, 73]], "atoms_Å": "Sn 0.000 0.000 0.000; H -0.361 -1.619 0.641; H -1.731 0.328 -0.240; As -0.685 0.698 2.607; H -0.934 2.144 2.941; H 0.293 0.430 3.721; H -1.903 0.139 3.293"}}, {"species": "SnH2", "name": "tin dihydride", "formula": "H2Sn", "spin": "singlet", "spins_tried": ["singlet", "triplet"], "starts_relaxed": {"by the learned potential": 18, "by DFT, until clearly higher": 6}, "in_PBE0-D3(BJ)": {"bonds_to_the_centre": [{"ligand": "H", "count": 2, "distances_Å": {"Sn–H": 1.774}, "bond_order": 0.97, "relaxed_force_constant_N_per_m": 176, "ligand's_intrinsic_charge_e": -0.16}], "angles_degrees": {"H–Sn–H": [91]}, "centre's_charge_e": {"intrinsic": 0.32, "Bader": 0.84}, "dipole_moment_D": 0.67, "highest_filled_level_eV": -6.62, "orbital_gap_eV": 3.63, "zero_point_energy_kJ_per_mol": 25.4, "entropy_at_298_K_J_per_mol_K": 230, "strongest_harmonic_infrared_bands_[cm⁻¹,km/mol]": [[786, 76], [1730, 846]], "atoms_Å": "Sn 0.000 0.000 0.000; H 1.169 0.105 -1.330; H 1.075 -1.102 0.882"}}, {"species": "AsH3", "name": "arsine", "formula": "H3As", "smiles": "[AsH3]", "spin": "singlet"}], "run_times": ["search over shapes, conformers and spins, with the learned potential OrbMol-v2, 3 runs (3 to 7 atoms): 14 to 35 s each on 4 vCPUs (AMD EPYC).", "PBE0-D3(BJ) relaxations and vibrations, in the DFT code, 3 runs (3 to 7 atoms): 25 to 362 s each on 4 vCPUs (AMD EPYC).", "single points in four functionals, with PBE0's charges and bond orders, in the DFT code, 3 runs (3 to 7 atoms): 11 to 54 s each on 4 vCPUs (AMD EPYC).", "PBE0 single points without and with spin–orbit coupling, in the DFT code, 3 runs (3 to 7 atoms): 3 to 6 s each on 4 vCPUs (AMD EPYC).", "CCSD(T) in a triple-zeta basis, and MP2 in a quadruple-zeta one, in the DFT code (7 atoms): 19 s on 8 vCPUs (AMD EPYC).", "CCSD(T) in a triple-zeta basis, and MP2 in a quadruple-zeta one, in the DFT code, 2 runs (3 to 4 atoms): 5 to 6 s each on 4 vCPUs (AMD EPYC).", "PBE0-D3(BJ) single points of the two unrelaxed fragments, in the DFT code (3 atoms): 11 s on 4 vCPUs (AMD EPYC)."]}